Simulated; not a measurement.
{"formula": "RbO3", "space_group": "P2_1/c", "property": "electronic permittivity and Born charges", "method": {"name": "HSE06 perturbation theory, with the ions held, on the structure from r²SCAN, in its magnetic order", "program": "dft", "known_error": "In our tests of HSE06 on 15 magnetic insulators, beside four in which it gave no value or didn't finish, the electronic permittivity was typically 6% from the measured one, and no crystal's mean error was much over 10%, except in two compounds of Eu, whose values were 20 and 51% too high."}, "notes": ["The indices and the reflectance, at normal incidence, hold well below the gap and above the vibrations, and the polarisability is by Clausius and Mossotti's relation. A single permittivity is a mean over directions, and the single index and the reflectance follow from the mean electronic permittivity. The principal indices are listed lowest first, and the birefringence is their spread.", "Tensors have x along a and y in the plane of a and b, and a Born tensor is that of the atom at its site's listed position, with a row for each direction of the field. An element's sites are numbered in the structure's order.", "The structure's stability wasn't tested in HSE06.", "The remaining notes are on the crystal's structure and ground state.", "r²SCAN can choose the wrong magnetic order, or give one to a crystal that really has none."], "caution": "The crystal's structure or ground state is in some doubt; see the notes after the results.", "values": {"electronic_permittivity": 2.33, "refractive_index": 1.53, "principal_refractive_indices": [1.422, 1.482, 1.664], "birefringence": 0.242, "reflectance_below_the_gap": 0.043, "electronic_polarisability_Å3_per_formula_unit": 5.19, "electronic_permittivity_tensor": [[2.03, 0, 0.04], [0, 2.2, 0], [0.04, 0, 2.77]], "born_charges_e": [{"site": "Rb", "mean": 1.24, "tensor": [[1.2, 0.02, 0.01], [0.04, 1.22, -0.27], [-0.01, -0.04, 1.28]]}, {"site": "O1", "mean": -0.93, "tensor": [[-0.55, 0.09, 0.12], [-0.22, -0.91, -0.18], [-0.6, -0.73, -1.34]]}, {"site": "O2", "mean": 0.68, "tensor": [[-0.13, 0.05, 0.16], [0.02, 0.49, 0.82], [0.18, 0.99, 1.68]]}, {"site": "O3", "mean": -0.98, "tensor": [[-0.52, 0.06, -0.29], [-0.27, -0.8, 0.57], [0.42, 0.22, -1.63]]}]}, "structure": {"cell": {"a": 6.426, "b": 5.964, "c": 8.756, "beta": 122.49}, "sites": [["Rb", "4e", 0.2267, 0.2443, 0.0851], ["O", "4e", 0.0955, 0.5627, 0.7901], ["O", "4e", 0.2828, 0.7057, 0.8885], ["O", "4e", 0.3201, 0.7493, 0.5525]], "relaxed_in": "r²SCAN", "starting_structure": "a calculated one from the Materials Project"}, "ground_state": {"method": "r²SCAN", "program": "dft", "energy_above_hull_meV_per_atom": 42, "magnetic_order": "antiferromagnetic"}, "notes_on_the_results": {"notes": ["The remaining notes are on the crystal's structure and ground state.", "Where a spin is spread over several atoms, as here, the gap in r²SCAN was typically about half of HSE06's in our tests."]}, "run_times": {"this_property": ["HSE06 single point (16 atoms, 18 k-points, spin-polarised): 28 s on 16 vCPUs (AMD EPYC).", "HSE06 DFPT permittivity and Born charges with their ground state (16 atoms, 18 k-points, further k-points of its own for the field's response, spin-polarised): 2.6 min on 32 vCPUs (AMD EPYC).", "Together these used 92 vCPU-minutes."]}}